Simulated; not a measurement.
{"formula": "MnAu5Zn4", "space_group": "P4/mmm", "property": "Bader charges", "method": {"name": "r²SCAN, with Bader's analysis of the density", "program": "our DFT code", "known_error": "In our tests on over 100 crystals, our DFT code's and VASP's mean charges of an element differed by 0.01 e in the median, and by about 0.3 e at most, in perchlorates, where our DFT code's match a calculation with all the electrons."}, "notes": ["Sites are numbered by element in the order of the structure's list, and are given only where an element's atoms differ by 0.05 e or more.", "A Bader charge is not an oxidation state: in a salt it's usually smaller, and in an alloy it also counts how the atoms share the space.", "Our own script averages the atoms' charges, and gives any maximum of the density on a bond between two like atoms of a non-metal or metalloid to those atoms.", "Electrons between the atoms, as in an electride, count as an atom's unless the density has a maximum there.", "The values leave out spin–orbit coupling.", "The remaining notes are on the crystal's structure and ground state.", "r²SCAN can give a metal moments that are too large, or that the real one lacks, and can choose the wrong order."], "caution": "The crystal's structure or ground state is in some doubt; see the notes after the results.", "structure": {"cell": {"a": 3.152, "c": 15.901}, "sites": [["Mn", "1a", 0, 0, 0], ["Au", "1d", 0.5, 0.5, 0.5], ["Au", "2h", 0.5, 0.5, 0.105], ["Au", "2h", 0.5, 0.5, 0.3023], ["Zn", "2g", 0, 0, 0.2028], ["Zn", "2g", 0, 0, 0.4009]], "relaxed_in": "r²SCAN", "starting_structure": "a calculated one from the Alexandria database"}, "values": {"mean_charges_e": {"Mn": 1.0, "Au": -0.69, "Zn": 0.62}, "charges_of_unlike_sites_e": {"Au1": -0.63, "Au2": -0.8, "Au3": -0.63}, "mean_basin_volumes_Å3": {"Mn": 11.2, "Au": 20.3, "Zn": 11.3}}, "ground_state": {"method": "r²SCAN", "program": "our DFT code", "energy_above_hull_meV_per_atom": 11, "magnetic_order": "ferromagnetic", "kind_of_order_is_decided_in_this_method": false}, "notes_on_the_results": {"notes": ["The remaining notes are on the crystal's structure and ground state.", "The magnetic order is undecided, since the lowest states are too close to rank with confidence."]}, "run_times": {"this_property": ["Our DFT code, r²SCAN single point with Bader charges (10 atoms, 576 k-points, spin-polarised): 29 s on 16 vCPUs (AMD EPYC)."]}}